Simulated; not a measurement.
{"formula": "Rb4Al2S5", "space_group": "Pna2_1", "property": "dielectric response", "method": {"name": "r²SCAN perturbation theory for the field, and r²SCAN+rVV10 finite displacements for the vibrations, at 0 K", "program": "dft", "known_error": "In our tests against measurements, in r²SCAN, electronic permittivities of main-group and closed-shell compounds were typically 4% too high (65 crystals), and static ones under 20 were 4% off (85, mostly measured at room temperature)."}, "notes": ["The indices and the reflectance, at normal incidence, hold well below the gap and above the vibrations, and the polarisability is by Clausius and Mossotti's relation. A single permittivity is a mean over directions, and the single index and the reflectance follow from the mean electronic permittivity. The principal indices are listed lowest first, and the birefringence is their spread.", "Tensors have x along a and y in the plane of a and b, and a Born tensor is that of the atom at its site's listed position, with a row for each direction of the field. An element's sites are numbered in the structure's order.", "The listed frequencies are harmonic, at Γ and transverse, with each degenerate set given once. Stability away from Γ wasn't calculated.", "The static permittivity is for a cell that keeps its shape, so it leaves out any part from a piezoelectric strain.", "The remaining notes are on the crystal's structure and ground state.", "The gap in r²SCAN+rVV10 is typically 20 to 30% too narrow, by our tests."], "structure": {"cell": {"a": 11.454, "b": 11.455, "c": 9.58}, "sites": [["Rb", "4a", 0.0177, 0.1087, 0], ["Rb", "4a", 0.0533, 0.5779, 0.4778], ["Rb", "4a", 0.2428, 0.3895, 0.739], ["Rb", "4a", 0.2462, 0.0751, 0.6318], ["Al", "4a", 0.0403, 0.7809, 0.9467], ["Al", "4a", 0.2502, 0.7368, 0.7646], ["S", "4a", 0.0081, 0.7467, 0.1702], ["S", "4a", 0.0887, 0.6245, 0.8143], ["S", "4a", 0.102, 0.1177, 0.3364], ["S", "4a", 0.2088, 0.8894, 0.908], ["S", "4a", 0.2366, 0.2869, 0.0437]], "relaxed_in": "r²SCAN+rVV10", "starting_structure": "a calculated one from the Materials Project"}, "values": {"static_permittivity": 7.58, "electronic_permittivity": 3.37, "ionic_permittivity": 4.21, "refractive_index": 1.84, "principal_refractive_indices": [1.8, 1.85, 1.855], "birefringence": 0.055, "reflectance_below_the_gap": 0.087, "electronic_polarisability_Å3_per_formula_unit": 33.1, "static_permittivity_tensor": [[7.93, 0, 0], [0, 7.88, 0], [0, 0, 6.94]], "electronic_permittivity_tensor": [[3.42, 0, 0], [0, 3.24, 0], [0, 0, 3.44]], "born_charges_e": [{"site": "Rb1", "mean": 1.21, "tensor": [[1.14, 0.03, 0.09], [-0.01, 1.23, 0.17], [0.05, 0.12, 1.25]]}, {"site": "Rb2", "mean": 1.25, "tensor": [[1.21, 0.06, 0.09], [0.02, 1.32, 0.16], [0.07, 0.09, 1.23]]}, {"site": "Rb3", "mean": 1.17, "tensor": [[1.09, 0.03, -0.04], [-0.01, 1.17, 0.13], [-0.04, 0.12, 1.27]]}, {"site": "Rb4", "mean": 1.17, "tensor": [[1.09, 0.03, -0.03], [0.01, 1.29, -0.21], [0, -0.17, 1.15]]}, {"site": "Al1", "mean": 2.17, "tensor": [[2.56, -0.45, -0.15], [-0.17, 1.5, -0.06], [-0.2, -0.17, 2.45]]}, {"site": "Al2", "mean": 2.19, "tensor": [[2.47, -0.5, -0.29], [-0.21, 1.63, -0.17], [-0.19, -0.28, 2.47]]}, {"site": "S1", "mean": -1.88, "tensor": [[-1.67, 0.01, 0.17], [0.01, -1.45, 0.16], [0.18, 0.24, -2.53]]}, {"site": "S2", "mean": -1.79, "tensor": [[-1.93, -0.08, 0.39], [-0.13, -1.83, -0.27], [0.32, -0.25, -1.6]]}, {"site": "S3", "mean": -1.81, "tensor": [[-2.38, -0.05, 0.61], [-0.01, -1.48, -0.01], [0.5, 0, -1.56]]}, {"site": "S4", "mean": -1.8, "tensor": [[-1.96, -0.14, 0.35], [-0.21, -1.8, -0.28], [0.3, -0.3, -1.63]]}, {"site": "S5", "mean": -1.9, "tensor": [[-1.61, -0.08, -0.11], [-0.04, -1.57, 0.26], [-0.08, 0.35, -2.5]]}], "infrared_active_frequencies_cm-1": [29, 33, 34, 40, 44, 44, 48, 49, 52, 56, 56, 60, 61, 61, 63, 65, 65, 68, 71, 71, 73, 75, 78, 79, 80, 81, 83, 84, 84, 85, 88, 90, 95, 99, 99, 101, 102, 103, 107, 110, 114, 116, 118, 126, 129, 132, 133, 134, 135, 136, 143, 158, 159, 161, 164, 167, 167, 179, 180, 182, 184, 195, 196, 204, 211, 211, 222, 224, 225, 243, 243, 250, 315, 323, 323, 333, 339, 341, 346, 347, 363, 394, 395, 403, 436, 439, 444, 446, 447, 466, 472, 476, 478, 491, 494, 510], "permittivity_that_each_adds": [0.12, 0.05, 0.23, 0.07, 0.02, 0.06, 0.06, 0.3, 0.15, 0.02, 0.12, 0.0, 0.09, 0.04, 0.02, 0.0, 0.02, 0.0, 0.0, 0.03, 0.05, 0.0, 0.0, 0.03, 0.0, 0.02, 0.02, 0.0, 0.12, 0.01, 0.0, 0.04, 0.07, 0.01, 0.02, 0.1, 0.14, 0.1, 0.01, 0.37, 0.08, 0.0, 0.23, 0.0, 0.16, 0.0, 0.0, 0.06, 0.0, 0.24, 0.0, 0.01, 0.0, 0.01, 0.0, 0.0, 0.03, 0.02, 0.02, 0.0, 0.0, 0.09, 0.01, 0.0, 0.0, 0.0, 0.02, 0.05, 0.0, 0.0, 0.0, 0.0, 0.0, 0.0, 0.05, 0.0, 0.0, 0.04, 0.0, 0.02, 0.0, 0.01, 0.21, 0.0, 0.0, 0.0, 0.0, 0.0, 0.0, 0.08, 0.22, 0.0, 0.02, 0.0, 0.01, 0.0], "other_optical_frequencies_cm-1": [37, 38, 50, 56, 60, 66, 69, 74, 79, 84, 86, 90, 104, 109, 121, 130, 136, 140, 160, 166, 180, 185, 201, 226, 249, 315, 332, 363, 409, 442, 470, 481, 496], "highest_polar_longitudinal_frequency_cm-1": 519}, "ground_state": {"method": "r²SCAN+rVV10", "program": "dft", "energy_above_hull_meV_per_atom": 0, "magnetic_order": "none"}, "notes_on_the_results": {"notes": ["Of the 4.21 that the ions add to the mean permittivity, 0.37 comes from the vibration at 110 cm⁻¹ (kinetic energy 50% S and 43% Rb). The lowest vibration that adds 0.1 or more is at 29 cm⁻¹ (82% Rb and 17% S), and adds 0.12. The polar vibrations' mean frequency, weighted by what each adds and taken over inverse squares, is 67 cm⁻¹.", "The lowest optical vibration's kinetic energy is 82% Rb and 17% S, and the highest one's 65% Al and 35% S."]}, "run_times": {"this_property": ["r²SCAN+rVV10 finite-difference Γ-point phonons with their ground state (44 atoms, 8 k-points): 16 min on 16 vCPUs (Intel Xeon).", "r²SCAN DFPT permittivity and Born charges with their ground state (44 atoms, 8 k-points, further k-points of its own for the field's response): 70 s on 16 vCPUs (Intel Xeon).", "Together these used 4.6 vCPU-hours."]}}